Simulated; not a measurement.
{"formula": "Ag2PbIrBr8", "space_group": "P2/m", "property": "relaxed structure and formation energy", "method": {"name": "r²SCAN+rVV10", "program": "dft", "known_error": "On layered crystals in our tests, it missed measured formation enthalpies by 0.08 eV per atom and volumes by 1.9% on average. Its competing phases and elements may have used any of our builds. Put on one zero, their energies agreed within 0.13 meV per atom in nine of ten, but about one magnetic run in fifty ended in another state."}, "notes": ["A learned potential took the relaxation's first steps, and DFT finished it. No distortion of lower symmetry was looked for, except any that an order of spins or orbitals brings, so the crystal may be unstable against one.", "The values with spin–orbit coupling rest on a further run, with no atom moved and the spins started along c. All the others leave it out. In our tests on four compounds of Pb, formation energies lay 0.12 eV per atom below measured enthalpies on average without the coupling, and 0.03 below with it.", "The hull is built from a list of measured and predicted phases of these elements, in the same method. Most of those were relaxed by a learned potential and then loosely by DFT, which in a few left the potential's cell as it was.", "In our tests the cohesive energies of 22 transition metals missed by 0.4 eV per atom on average, and a compound carries its elements' errors in proportion.", "Without spin–orbit coupling, which lowers free atoms of Tl, Pb, Bi and Po, the cohesive energy is too high.", "The states at the Fermi level are averaged over about 0.1 eV.", "A label such as Br1 counts that element's sites, in the structure's order.", "Our list of phases has no other structure of this formula, so none was compared.", "Without a U, r²SCAN+rVV10 can turn an insulating oxide or halide with moments into a metal.", "r²SCAN+rVV10 can give a metal moments that are too large, or that the real one lacks, and can choose the wrong order."], "caution": "Some of these results are doubtful; see the notes after them.", "structure": {"cell": {"a": 6.376, "b": 8.249, "c": 6.866, "beta": 111.69}, "sites": [["Ag", "2i", 0, 0.2444, 0], ["Pb", "1c", 0, 0, 0.5], ["Ir", "1f", 0, 0.5, 0.5], ["Br", "2m", 0.2754, 0, 0.2254], ["Br", "2n", 0.219, 0.5, 0.2703], ["Br", "4o", 0.2618, 0.2924, 0.7287]], "relaxed_in": "r²SCAN+rVV10", "before_relaxation": {"source": "a calculated one from the Alexandria database", "space_group": "P2/m", "cell": {"a": 6.869, "b": 8.329, "c": 7.137, "beta": 111.4}, "sites": [["Ag", "2i", 0, 0.2444, 0], ["Pb", "1c", 0, 0, 0.5], ["Ir", "1f", 0, 0.5, 0.5], ["Br", "2m", 0.2498, 0, 0.226], ["Br", "2n", 0.1958, 0.5, 0.2683], ["Br", "4o", 0.2458, 0.2926, 0.7188]]}}, "values": {"formation_energy_eV_per_atom": -0.522, "energy_above_hull_meV_per_atom": 25, "cohesive_energy_eV_per_atom": 2.93, "band_gap_eV": 0.0, "states_at_fermi_level_per_eV_per_atom": 0.71, "unenhanced_sommerfeld_coefficient_mJ_per_K2_per_mol_of_atoms": 1.66, "density_g_per_cm3": 6.21, "volume_Å3_per_atom": 27.96, "magnetic_order": "ferromagnetic", "kind_of_order_is_decided_in_this_method": false, "net_moment_μB_per_formula_unit": 0.37, "formation_energy_with_spin_orbit_eV_per_atom": -0.501, "band_gap_with_spin_orbit_eV": 0.0, "dimensions_of_bonding": 2, "is_polar": false, "nearest_neighbours_Å": {"Ir–Br": 2.46, "Ag–Br": 2.74, "Pb–Br": 3.01}, "neighbours": {"Ag": "6 Br (2 at 2.74, 2 at 2.82 and 2 at 2.95 Å) [AgBr₆ octahedron, angles 75 to 98°]", "Pb": "6 Br (2 at 3.01 and 4 at 3.02 Å) [PbBr₆ octahedron, angles 74 to 106°]", "Ir": "6 Br (2 at 2.46 and 4 at 2.50 Å) [IrBr₆ octahedron, angles 86 to 94°]", "Br1": "2 Ag at 2.74 Å and 1 Pb at 3.01 Å", "Br2": "1 Ir at 2.46 Å and 2 Ag at 2.82 Å", "Br3": "1 Ir at 2.50 Å, 1 Ag at 2.95 Å and 1 Pb at 3.02 Å"}, "shortest_distances_of_other_pairs_Å": {"Ag–Pb": 3.98}, "lowest_mixture_of_other_formulas": [{"formula": "Ag3Br4", "space_group": "C2/m", "share_of_atoms": 0.389, "formation_energy_eV_per_atom": -0.397, "structure_is_by_analogy": true}, {"formula": "IrBr3", "space_group": "C2/m", "share_of_atoms": 0.333, "formation_energy_eV_per_atom": -0.386, "structure_is_from": "the Materials Project"}, {"formula": "PbBr2", "space_group": "Pnma", "share_of_atoms": 0.25, "formation_energy_eV_per_atom": -1.055, "structure_is_from": "the Materials Project"}, {"formula": "Br2", "share_of_atoms": 0.028}], "energy_above_that_mixture_meV_per_atom": 25}, "notes_on_the_results": {"notes": ["Through its 6 Br, Ag shares edges with 2 Ag, 2 Pb and 2 Ir. Through its 6 Br, Pb shares edges with 4 Ag and 2 Ir. Through its 6 Br, Ir shares edges with 4 Ag and 2 Pb.", "The strongest bonds, judged by their lengths, form layers, and the shortest contact between those is Br–Br at 3.72 Å.", "The formation energy is relative to fcc Ag, fcc Pb, fcc Ir and solid Br₂.", "The magnetic order is undecided, since the lowest states are too close to rank with confidence.", "Its Fermi level lies about 0.2 eV below a gap of about 1.4 eV, with 1 hole between them for every 12 atoms.", "Its states at the Fermi level have no value with spin–orbit coupling, since the ground state and the further runs with it and without it don't all have the same net moment, which may or may not be the coupling's doing.", "The moments vanish in a run with spin–orbit coupling, so the magnetic order that is given may exist only without it."]}, "run_times": {"relaxation_and_ground_state": ["The learned potential PET-MAD, first guess at the structure, which DFT may not use (12 atoms): 10 s on 4 vCPUs (AMD EPYC).", "r²SCAN+rVV10 single point, 2 runs (12 atoms): 23 s (60 k-points, light settings) and 29 s (36 k-points, spin-polarised) on 4 vCPUs (Intel Xeon).", "r²SCAN+rVV10 single point, 10 runs (spin-polarised, light settings): from 6 s to 26 s (both of those: 12 atoms, 60 k-points) on 16 vCPUs, summing to 2.0 min.", "r²SCAN+rVV10 relaxation, 3 runs (12 atoms): from 14 s (252 k-points, 2 steps) to 64 s (120 k-points, spin-polarised, 8 steps) on 16 vCPUs, summing to 1.7 min.", "r²SCAN+rVV10 single point with band energies, 3 runs (12 atoms, 252 k-points, spin-polarised): from 27 s (bands at 36 k-points) to 43 s (bands at 26 k-points) on 16 vCPUs, summing to 99 s.", "r²SCAN+rVV10 single point with density of states (12 atoms, 60 k-points, 480-point k-mesh for the density of states, spin-polarised): 40 s on 16 vCPUs (Intel Xeon).", "r²SCAN+rVV10+SOC single point with density of states (12 atoms, 60 k-points, 480-point k-mesh for the density of states): 53 s on 16 vCPUs (AMD EPYC).", "Together these used 1.9 vCPU-hours."]}}